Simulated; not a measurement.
{"series": "Binding of L, with a charge of −2, to give Ir(III) with 1 × L, at a net charge of +1", "what_changes": "the ligand L", "about": "These values are gathered from the members' own records, and the series may have further members that aren't given here. A pair of members is compared in the methods that have both. The methods disagree on it if two put it in opposite orders, each by more than any stated margin, and it's otherwise too close to tell if one is within that margin. Signs are counted likewise. A percentage is null where the mean size is within the margin. Agreement between methods doesn't show that they're right.", "quantities": [{"quantity": "log₁₀ K of binding, with 12 outer waters", "methods_and_checks": ["Single points in def2-TZVPD and SMD water, with any CCSD(T) in a local approximation (DLPNO) and near its basis limit, on B3LYP-D4's structures and vibrations of the lowest forms that a learned potential proposed, at 25 °C. Any CCSD(T) has ωB97M-V's outer waters. All methods share their arrangements, which scatter by about 6 kJ/mol a solute, so small differences between members may be chance. Against 553 binding constants that were measured, or follow from measured constants, ωB97M-V's values with 12 outer waters were 2.5 powers of ten off on average (50% of their mean size), with a mean error of +1.8. The other methods' average misses were: PBE0-D3(BJ) 3.3, r²SCAN-D4 2.9, CCSD(T) 2.5 (on 131). Between like-charged cases that differ only in the ion or the ligand, the 2741 changes were off by 67% of their measured mean size, and 92% of the 1754 of a power of ten or more had the right sign. Within one oxidation state, the 2708 changes were off by 67% of their measured mean size, and 92% of the 1736 of a power of ten or more had the right sign. The check of ωB97M-V, whose marks were 2 powers of ten, 50% and 85%, was missed."], "members": [{"member": "malonate, as C₃H₂O₄²⁻", "note": "[Ir(H₂O)₆]³⁺ + C₃H₂O₄²⁻ ⇌ [Ir(C₃H₂O₄)(H₂O)₄]⁺ + 2 H₂O.", "ωB97M-V": 13.5, "PBE0-D3(BJ)": 15.3, "r²SCAN-D4": 15.1, "CCSD(T)": 17.5}, {"member": "oxalate, as C₂O₄²⁻", "note": "[Ir(H₂O)₆]³⁺ + C₂O₄²⁻ ⇌ [Ir(C₂O₄)(H₂O)₄]⁺ + 2 H₂O.", "ωB97M-V": 12.2, "PBE0-D3(BJ)": 12.9, "r²SCAN-D4": 13.1, "CCSD(T)": 16.9}, {"member": "sulfate, as SO₄²⁻", "note": "[Ir(H₂O)₆]³⁺ + SO₄²⁻ ⇌ [Ir(SO₄)(H₂O)₅]⁺ + H₂O.", "ωB97M-V": 4.5, "PBE0-D3(BJ)": 6.3, "r²SCAN-D4": 5.7, "CCSD(T)": 7.1}], "agreement": {"margin": 0.5, "all methods": {"on_each_member's_sign": {"agree": 3, "disagree": 0}, "on_each_pair's_order": {"agree": 3, "disagree": 0}}, "PBE0-D3(BJ) against ωB97M-V": {"on_each_member's_sign": {"agree": 3, "disagree": 0}, "on_each_pair's_order": {"agree": 3, "disagree": 0}, "mean_difference": 1.43, "mean_absolute_difference_as_percent_of_the_mean_size": 14.2, "mean_absolute_difference_in_changes_between_members_as_percent_of_their_mean_size": 12.2}, "r²SCAN-D4 against ωB97M-V": {"on_each_member's_sign": {"agree": 3, "disagree": 0}, "on_each_pair's_order": {"agree": 3, "disagree": 0}, "mean_difference": 1.23, "mean_absolute_difference_as_percent_of_the_mean_size": 12.3, "mean_absolute_difference_in_changes_between_members_as_percent_of_their_mean_size": 7.8}, "CCSD(T) against ωB97M-V": {"on_each_member's_sign": {"agree": 3, "disagree": 0}, "on_each_pair's_order": {"agree": 3, "disagree": 0}, "mean_difference": 3.77, "mean_absolute_difference_as_percent_of_the_mean_size": 37.4, "mean_absolute_difference_in_changes_between_members_as_percent_of_their_mean_size": 23.3}}}, {"quantity": "log₁₀ K of binding, with no outer waters", "methods_and_checks": ["Single points in def2-TZVPD and SMD water, with any CCSD(T) in a local approximation (DLPNO) and near its basis limit, on B3LYP-D4's structures and vibrations of the lowest forms that a learned potential proposed, at 25 °C. Each species' form was chosen by ωB97M-V, allowing for outer waters, and so needn't be its lowest without them, or in another method. Against 553 binding constants that were measured, or follow from measured constants, ωB97M-V's values with no outer waters were 9.3 powers of ten off on average (185% of their mean size), with a mean error of +9.3. The other methods' average misses were: PBE0-D3(BJ) 10.0, r²SCAN-D4 10.1, LC-ωPBE-D3(BJ) 10.4, CCSD(T) 9.1 (on 188). Between like-charged cases that differ only in the ion or the ligand, the 2741 changes were off by 121% of their measured mean size, and 93% of the 1754 of a power of ten or more had the right sign. Within one oxidation state, the 2708 changes were off by 120% of their measured mean size, and 93% of the 1736 of a power of ten or more had the right sign. The check of ωB97M-V, whose marks were 2 powers of ten, 50% and 85%, was missed."], "members": [{"member": "malonate, as C₃H₂O₄²⁻", "note": "[Ir(H₂O)₆]³⁺ + C₃H₂O₄²⁻ ⇌ [Ir(C₃H₂O₄)(H₂O)₄]⁺ + 2 H₂O.", "ωB97M-V": 26.9, "PBE0-D3(BJ)": 28.0, "r²SCAN-D4": 28.9, "LC-ωPBE-D3(BJ)": 27.3, "CCSD(T)": 30.9}, {"member": "oxalate, as C₂O₄²⁻", "note": "[Ir(H₂O)₆]³⁺ + C₂O₄²⁻ ⇌ [Ir(C₂O₄)(H₂O)₄]⁺ + 2 H₂O.", "ωB97M-V": 26.5, "PBE0-D3(BJ)": 27.1, "r²SCAN-D4": 28.4, "LC-ωPBE-D3(BJ)": 26.7, "CCSD(T)": 31.2}, {"member": "sulfate, as SO₄²⁻", "note": "[Ir(H₂O)₆]³⁺ + SO₄²⁻ ⇌ [Ir(SO₄)(H₂O)₅]⁺ + H₂O.", "ωB97M-V": 19.0, "PBE0-D3(BJ)": 20.6, "r²SCAN-D4": 21.7, "LC-ωPBE-D3(BJ)": 19.0, "CCSD(T)": 21.5}], "agreement": {"margin": 0.5, "all methods": {"on_each_member's_sign": {"agree": 3, "disagree": 0}, "on_each_pair's_order": {"agree": 2, "disagree": 0, "too_close_to_tell": 1}}, "PBE0-D3(BJ) against ωB97M-V": {"on_each_member's_sign": {"agree": 3, "disagree": 0}, "on_each_pair's_order": {"agree": 2, "disagree": 0, "too_close_to_tell": 1}, "mean_difference": 1.1, "mean_absolute_difference_as_percent_of_the_mean_size": 4.6, "mean_absolute_difference_in_changes_between_members_as_percent_of_their_mean_size": 12.7}, "r²SCAN-D4 against ωB97M-V": {"on_each_member's_sign": {"agree": 3, "disagree": 0}, "on_each_pair's_order": {"agree": 2, "disagree": 0, "too_close_to_tell": 1}, "mean_difference": 2.2, "mean_absolute_difference_as_percent_of_the_mean_size": 9.1, "mean_absolute_difference_in_changes_between_members_as_percent_of_their_mean_size": 10.1}, "LC-ωPBE-D3(BJ) against ωB97M-V": {"on_each_member's_sign": {"agree": 3, "disagree": 0}, "on_each_pair's_order": {"agree": 2, "disagree": 0, "too_close_to_tell": 1}, "mean_difference": 0.2, "mean_absolute_difference_as_percent_of_the_mean_size": 0.8, "mean_absolute_difference_in_changes_between_members_as_percent_of_their_mean_size": 5.1}, "CCSD(T) against ωB97M-V": {"on_each_member's_sign": {"agree": 3, "disagree": 0}, "on_each_pair's_order": {"agree": 2, "disagree": 0, "too_close_to_tell": 1}, "mean_difference": 3.73, "mean_absolute_difference_as_percent_of_the_mean_size": 15.5, "mean_absolute_difference_in_changes_between_members_as_percent_of_their_mean_size": 27.8}}}, {"quantity": "the product's shortest bond from the centre to that ligand, in Å", "methods_and_checks": ["B3LYP-D4 in C-PCM water, with no outer waters. Each species' form was chosen by ωB97M-V, allowing for outer waters, and so needn't be its lowest without them, or in another method."], "members": [{"member": "malonate, as C₃H₂O₄²⁻", "note": "In [Ir(C₃H₂O₄)(H₂O)₄]⁺.", "B3LYP-D4": 2.01}, {"member": "oxalate, as C₂O₄²⁻", "note": "In [Ir(C₂O₄)(H₂O)₄]⁺.", "B3LYP-D4": 2.019}, {"member": "sulfate, as SO₄²⁻", "note": "In [Ir(SO₄)(H₂O)₅]⁺.", "B3LYP-D4": 2.038}]}]}